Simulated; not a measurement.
{"formula": "TiOs", "space_group": "Pm-3m", "property": "relaxed structure and ground state", "method": {"name": "RPBE", "program": "dft", "in_general": "The crystal is relaxed with density functional theory in a plane-wave PAW code, using RPBE, a GGA functional, with spin. DFT starts from a learned potential's guess (PET-MAD or PET-OMat) where that lies near the starting structure, and from the starting structure too where the guess goes far. A few collinear magnetic orders are tried wherever a moment survives, and the relaxation keeps the starting symmetry unless such an order lowers it. All this is at 0 K, for perfectly ordered crystals, without zero-point energy, spin–orbit coupling, a Hubbard U or long-range dispersion forces."}, "values": {"volume_Å3_per_atom": 15.06, "density_g_per_cm3": 13.13, "formation_energy_eV_per_atom": -0.69, "band_gap_eV": 0.0, "magnetic_order": "none"}, "structure": {"cell": {"a": 3.111}, "sites": [["Ti", "1a", 0, 0, 0], ["Os", "1b", 0.5, 0.5, 0.5]], "relaxed_in": "RPBE", "starting_structure": "a measured one from the Crystallography Open Database", "before_relaxation": {"space_group": "Pm-3m", "cell": {"a": 3.08}, "sites": [["Ti", "1a", 0, 0, 0], ["Os", "1b", 0.5, 0.5, 0.5]]}}, "measured": ["Measured at an unlisted temperature: a = 3.080 Å (Russian Metallurgy, page 147, 1971; COD 1537945). The relaxed volume is 3.0% larger."], "notes_on_the_results": {"notes": ["Relaxed TiOs: space group Pm-3m, 2 atoms in the primitive cell, 15.06 Å³ per atom, 13.13 g/cm³", "Neighbours: Ti has 8 Os at 2.69 Å and 6 Ti at 3.11 Å. Os has 8 Ti at 2.69 Å and 6 Os at 3.11 Å.", "Formation energy: −0.690 eV per atom, from hcp Ti (space group P6_3/mmc) and hcp Os (space group P6_3/mmc).", "Magnetism: no moments. No lower state came from starting with parallel spins.", "Band gap (RPBE): none, so it is a metal. Its electrons could fill whole bands, but these overlap the next by at least 1.28 eV. The density of states at the Fermi level, averaged over about 0.1 eV, is 0.19 per eV per atom."]}, "run_times": {"this_calculation": ["RPBE single point, 4 runs (2 atoms): from 4 s (2,048 k-points, light settings) to 5 s (2,048 k-points, spin-polarised, light settings) on 4 vCPUs (Intel Xeon), summing to 19 s.", "RPBE relaxation, 2 runs (2 atoms): 7 s (3,456 k-points, 5 steps) and 7 s (6,750 k-points, 4 steps) on 4 vCPUs (Intel Xeon).", "RPBE single point with band energies (2 atoms, 1,458 k-points, bands at 231 k-points): 11 s on 4 vCPUs (Intel Xeon).", "Together these used 2.9 vCPU-minutes."]}}